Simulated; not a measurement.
{"step": "Ti(C2H5)Br3* → TiBr3* + C2H5*", "face": "γ-TiAl(110)", "about": "Part of a network of reactions for the thermal atomic layer deposition of TiAl on itself. The slab was cut from the crystal at rev-vdW-DF2's lattice (a = 2.808, c = 4.064 Å), and is 8.4 Å thick, with its lowest 57% of atoms held and Al outermost. Its indices are those of the usual four-atom cell, whose a is √2 times that one. In rev-vdW-DF2 it had the lowest surface energy, by only 1 to 3%, of 8 endings of 5 low-index faces that aren't polar, each in its smallest cell, at chemical potentials midway between those of the film's equilibria with its two neighbouring solids. In rev-vdW-DF2's tests of this slab with Cl, CO and an adatom, a finer k-mesh than the energies' moved an energy of adsorption by up to 0.02 eV (1.3%), a wider cell (where the site was the same) by 0.02 eV (1.4%), and more held layers by 0.09 eV (6.0%), where the percentages are of those energies' mean size. The film is taken to be this form of the crystal, though it may grow in another, or be amorphous. The clean slab has no moment in rev-vdW-DF2, but r²SCAN+rVV10 has a magnetic state that is 5 meV an atom lower, which isn't used.", "method": "Plane-wave PAW DFT in our DFT code. rev-vdW-DF2 made the structures and vibrations, from starts that learned potentials proposed, and r²SCAN+rVV10, optB88-vdW and RPBE are single points on those structures. optB88-vdW is close kin to rev-vdW-DF2, so their agreement shows little, and RPBE has no dispersion, so it binds large fragments too weakly. A star marks what is adsorbed. Each fragment is alone in its cell on a clean face, where a film that grows is crowded and rough. Energies are electronic, with no zero-point energy unless they say so. The slab is Al48Ti36, with its lowest 48 atoms held, in a cell of 1.37 nm² by 25 Å, with a dipole correction. Its k-mesh is 2×2 shifted for structures and 3×3 for energies, which are extrapolated from a Gaussian smearing of 0.2 eV. Each energy had a search for lower electronic states. rev-vdW-DF2's also tested for a magnet, and the other methods have spin only where it found one. Wavenumbers are with the slab held still, so by the reduced mass the stretch of a bond to one of its atoms is too low, by up to about half where that atom is much the lighter. Reactants and products are each at their lowest found, and apart, from runs that aren't among those timed here. Atoms count as bonded within 1.22 times the sum of their covalent radii plus 0.1 Å, and hollows of different stacking aren't told apart.", "search": "The learned potential PET-MAD began 18 scans and 40 guesses with the bonds half made, and refined the lowest, which it also tried at 24 other places. Another learned potential climbed from 32 copies of the lowest tops. DFT tried 3 of the lowest paths, and a lower one may exist. Moves between sites and conformers are taken to be faster than the step. One calculator jumped between all these structures, which is the likely cause of any warning on its trajectory's energy.", "known_errors": ["Against 15 barriers of small molecules on Ru, Rh, Ir and NiAl, derived from measurements (three are those of functionals that match molecular beams, one of them RPBE), the mean absolute error was 0.41 eV (46% of the mean size) in rev-vdW-DF2, 0.50 (55%) in r²SCAN+rVV10, 0.35 (39%) in optB88-vdW and 0.16 (18%) in RPBE. On average rev-vdW-DF2 put the 7 from the gas 0.56 eV (77%) too low, the 5 splittings on the surface 0.29 eV (31%) too low and the 3 recombinations 0.28 eV (22%) too high. In rev-vdW-DF2, 29 differences between them of over 0.2 eV (0.87 on average) were 58% off, and 86% had the right sign. So rev-vdW-DF2 missed our pass mark (0.2 eV and 25%, with differences under 50% off and 85% right in sign). RPBE met it. Trends between faces are barely tested. No measured case had a halogen, a precursor or a large ligand, or was on Mo or a silicide.", "In all 26 whole reactions that were checked against tabulated enthalpies (of metal halides, carbonyls and RuO₄), all four methods put the way from the gaseous precursor to the film too far uphill, by a mean 1.6 to 1.9 eV a molecule (47% to 57% of the mean size). Their spread doesn't show this error, and how it's shared among the steps is unknown.", "A random 162 steps were searched again on PET-MAD alone, about three times as hard and from another seed. In rev-vdW-DF2 its top was over 0.1 eV lower (about 14% of a typical barrier) in 24, and that much higher in 11. Only 10 of the lower ones were converged saddles that lead to the products, and those were at most 0.5 eV lower.", "As a test of the program alone, VASP made r²SCAN+rVV10 single points on the same structures for 1099 steps of smaller fragments without spin. Its barriers differed from our DFT code's by a mean 0.004 eV (0.6% of their mean size), and by at most 0.03."], "outcome": "The top is a saddle that was converged on DFT's forces, with a negative curvature along its mode. DFT relaxations from its two sides gave the structures before and after it. Those could stop at 0.05 eV/Å, so either may be a shelf and no true minimum.", "top_above_the_reactants_eV": {"r²SCAN+rVV10": 0.74, "optB88-vdW": 0.69, "RPBE": 0.63}, "reaction_energy_eV": {"rev-vdW-DF2": 0.29, "r²SCAN+rVV10": 0.39, "optB88-vdW": 0.26, "RPBE": -0.05, "range": "0.44 eV, 178% of their mean size (0.13 eV without RPBE)", "signs": "differ, but only by RPBE's"}, "rates": {"about": "By transition-state theory, at kT/h over the highest in free energy of the top and the two sides, with no tunnelling, diffusion or count of equivalent paths. Where two fragments meet, a constant is per site, and is to be multiplied by both coverages. The adsorbate's atoms vibrate harmonically on a rigid slab, with imaginary modes and those under 50 cm⁻¹ raised to that, which understates the entropy of what is loosely bound.", "°C": [200, 300, 400], "forward": {"rev-vdW-DF2_zero_point_change_to_the_top_eV": -0.04, "rev-vdW-DF2_prefactor_over_the_top_at_300_°C_per_s": "3.3e+13", "log10_rate_constant_per_s": {"rev-vdW-DF2": [6.8, 8.0, 8.9], "r²SCAN+rVV10": [6.1, 7.4, 8.4], "optB88-vdW": [6.6, 7.8, 8.7], "RPBE": [7.3, 8.4, 9.2], "range": [1.2, 1.0, 0.8], "range_without_RPBE": [0.7, 0.6, 0.5]}}, "backward": {"rev-vdW-DF2_zero_point_change_to_the_top_eV": -0.02, "rev-vdW-DF2_prefactor_over_the_top_at_300_°C_per_s": "1.3e+12", "log10_rate_constant_per_s": {"rev-vdW-DF2": [8.3, 8.9, 9.4], "r²SCAN+rVV10": [8.6, 9.2, 9.6], "optB88-vdW": [7.7, 8.5, 9.0], "RPBE": [5.1, 6.3, 7.2], "range": [3.5, 2.9, 2.4], "range_without_RPBE": [0.9, 0.7, 0.6]}}}, "in_rev-vdW-DF2": {"apart": {"Ti(C2H5)Br3*": "Ti to 4 Al and 1 Ti; Br to 1 Al (×3); C to 1 Al", "TiBr3*": "Ti to 4 Al and 1 Ti; Br to 1 Al (×3)", "C2H5*": "C to 1 Al"}, "along_the_path": {"before": {"eV_against_the_top_on_the_structures_mesh": -0.66, "parting_Ti1–C5_Å": 2.43, "bonded": "Ti to 4 Al and 1 Ti; Br to 1 Al (×3); C to 1 Al"}, "top": {"eV_against_the_top_on_the_structures_mesh": 0.0, "parting_Ti1–C5_Å": 3.95, "bonded": "Ti to 4 Al and 1 Ti; Br to 1 Al (×3); C to 2 Al"}, "after": {"eV_against_the_top_on_the_structures_mesh": -0.44, "parting_Ti1–C5_Å": 4.85, "bonded": "Ti to 4 Al and 1 Ti; Br to 1 Al (×3); C to 1 Al"}}, "at_the_top": {"bonds_to_the_slab_Å": {"Ti1–Ti(s)": [2.67], "Ti1–Al(s)": [2.81, 2.91, 2.94, 3.08], "Br2–Al(s)": [2.71], "Br3–Al(s)": [2.61], "Br4–Al(s)": [2.58], "C5–Al(s)": [2.15, 2.53]}, "own_bonds_Å": {"Ti1–Br2": 2.49, "Ti1–Br3": 2.55, "Ti1–Br4": 2.56, "C5–C8": 1.54}, "bader_charge_e": -1.69, "bader_charges_e": {"Ti1": 1.09, "Br2": -0.66, "Br3": -0.69, "Br4": -0.69, "C5": -0.75, "C8": -0.02}, "work_function_eV": {"clean": 4.29, "with_it": 4.4}, "d_band_centre_of_the_bonded_atoms_when_clean_eV": 1.13, "largest_move_of_a_slab_atom_Å": 0.18, "wavenumbers_cm-1": "92i 31 44 49 66 79 88 93 101 112 123 128 156 189 220 233 271 305 487 869 920 963 1118 1198 1359 1364 1420 1447 2864 2878 2943 2953 3009", "structure_Å": "Ti1 0.00 0.00 1.50; Br2 1.16 -1.90 2.63; Br3 -2.05 0.95 2.68; Br4 1.56 1.72 2.57; C5 -2.87 -2.70 1.76; H6 -3.95 -2.90 1.65; H7 -2.82 -1.72 2.27; C8 -2.20 -3.74 2.67; H9 -2.58 -3.66 3.70; H10 -2.41 -4.78 2.35; H11 -1.10 -3.63 2.70; Ti(s) -0.08 -0.14 -1.17; Al(s) 2.05 1.29 0.08; Al(s) -2.27 1.22 0.09; Al(s) 2.01 -1.55 0.07; Al(s) -2.19 -1.59 0.05; Al(s) -2.15 -4.32 -0.05"}}, "doubts": ["Some of these results are doubtful; see the notes after them."], "notes_on_the_results": {"doubts": ["TiBr3* has a moment, but r²SCAN+rVV10 would make the whole slab a magnet. So that method ran without spin, and its energy includes rev-vdW-DF2's change with spin, of -0.00 eV.", "TiBr3* has a moment in RPBE that differs from rev-vdW-DF2's by over 2 μB, so that energy may include the slab's own magnetism."]}, "run_times": ["a search for a fragment's poses with the learned potential PET-MAD (95 atoms): 1,542 s on 16 vCPUs (Intel Xeon).", "a search for a step's saddles with the learned potential PET-MAD (95 atoms): 1,659 s on 16 vCPUs (AMD EPYC).", "rev-vdW-DF2 search for a saddle and its ends in our DFT code, with the learned potential PET-MAD choosing the steps, 2 runs (95 atoms): 437 to 12,991 s each on 16 vCPUs (Intel Xeon).", "rev-vdW-DF2 relaxation of a slab in our DFT code (84 atoms): 24 s on 16 vCPUs (AMD EPYC).", "rev-vdW-DF2 single point on a slab in our DFT code, with a search for lower electronic states, 3 runs (84 to 95 atoms): 22 to 691 s each on 16 vCPUs (AMD EPYC, Intel Xeon).", "r²SCAN+rVV10 single point on a slab in our DFT code, with a search for lower electronic states, 2 runs (84 to 95 atoms): 85 to 271 s each on 16 vCPUs (AMD EPYC, Intel Xeon).", "optB88-vdW single point on a slab in our DFT code, with a search for lower electronic states, 2 runs (84 to 95 atoms): 35 to 53 s each on 16 vCPUs (AMD EPYC).", "RPBE single point on a slab in our DFT code, with a search for lower electronic states, 2 runs (84 to 95 atoms): 26 to 35 s each on 16 vCPUs (AMD EPYC).", "searches for saddles and their ends with a learned potential, and not DFT (95 atoms): 68 s on one shared H100.", "rev-vdW-DF2 force constants of an adsorbate by finite differences in our DFT code, 2 runs (95 atoms): 447 to 468 s each on 16 vCPUs (AMD EPYC)."]}